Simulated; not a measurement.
{"formula": "VCrFeAl", "space_group": "F-43m", "property": "orbital make-up of the electronic states", "method": {"name": "r²SCAN, with Löwdin's projections of the states", "program": "our DFT code", "known_error": "In our tests on 61 crystals, our DFT code and VASP agreed within 0.05 eV on a centre and 1 point on a share nine times in ten, but another choice of orbitals often changes a share by 10 to 60% of itself, and typically moves a centre by 0.1 eV, or by 0.3 for an early metal's d and 0.7 for a metal's p."}, "notes": ["Our DFT code projects the states on free atoms' orbitals, made orthogonal by Löwdin's method, and our own script averages over energy, so counts and shares are approximate.", "A shell's centre is the mean energy of the middle 80% of its filled states, over all its element's atoms, and its marks are the means around their 10% and 90% points. Its count includes its share of the bonds, so a formally empty shell has one too.", "Energies are from the Fermi level, and states are counted down to −12 eV, or −17 for V 3d, Cr 3d and Al 3p. A shell may have gaps between its marks, so its centre is a mean and needn't be a level. Weight in a distant band can pull a mark far out, and the centre too.", "Densities of states are of both spins, and are converged to about 5%, except beside narrow peaks and in dips. Those at the Fermi level are averaged over about 0.1 eV, so beside a steep edge they take in its tail.", "The rest of the states lies in shells that aren't named, such as most elements' outer s, or in no orbital, as between the atoms. Most metals' empty p shells aren't projected on, so their neighbours' counts and shares take in part of that weight.", "The remaining notes are on the crystal's structure and ground state.", "r²SCAN puts the magnetic metals Cr, Fe and Co too low in energy beside many of their compounds, so one that has been made can seem unstable, most of all where that element is among its competing phases.", "r²SCAN can give a metal moments that are too large, or that the real one lacks, and can choose the wrong order."], "structure": {"cell": {"a": 5.84}, "sites": [["V", "4a", 0, 0, 0], ["Cr", "4c", 0.25, 0.25, 0.25], ["Fe", "4d", 0.75, 0.75, 0.75], ["Al", "4b", 0.5, 0.5, 0.5]], "relaxed_in": "r²SCAN", "starting_structure": "a calculated one from the Open Quantum Materials Database"}, "values": {"filled_shells": {"V 3d": {"electrons_per_atom": 3.9, "centre_eV": -2.35, "lower_mark_eV": -4.3, "upper_mark_eV": -1.0}, "Cr 3d": {"electrons_per_atom": 5.2, "centre_eV": -2.32, "lower_mark_eV": -4.3, "upper_mark_eV": -1.0}, "Fe 3d": {"electrons_per_atom": 6.9, "centre_eV": -2.38, "lower_mark_eV": -3.9, "upper_mark_eV": -1.0}, "Al 3p": {"electrons_per_atom": 2.6, "centre_eV": -3.5, "lower_mark_eV": -5.8, "upper_mark_eV": -1.4}}, "states_at_the_fermi_level_per_eV_per_atom": 0.75, "mean_states_per_eV_per_atom_in_ranges_from_the_fermi_level": {"−1.5 to 0 eV": 0.6, "−0.3 to 0 eV": 0.57, "0 to 0.3 eV": 0.62, "0 to 1.5 eV": 1.03}, "shares_at_the_fermi_level_percent": {"Cr 3d": 38, "Fe 3d": 34, "V 3d": 18, "Al 3p": 3, "the rest": 8}, "states_at_the_fermi_level_per_eV_per_atom_of_its_element": {"V 3d": 0.53, "Cr 3d": 1.13, "Fe 3d": 1.01, "Al 3p": 0.077}}, "ground_state": {"method": "r²SCAN", "program": "our DFT code", "energy_above_hull_meV_per_atom": 58, "magnetic_order": "ferrimagnetic"}, "notes_on_the_results": {"notes": ["Within 1.5 eV of the Fermi level the density of states, per eV and atom and averaged over about 0.1 eV, is highest (1.40) at +1.15 eV. It stays above half of that from +0.33 to +1.43 eV. Within 1.5 eV of the Fermi level it is lowest (0.095) at −0.70 eV."]}, "run_times": {"this_property": ["Our DFT code, r²SCAN single point with density of states (4 atoms, 11×11×11 k-mesh, 19×19×19 k-mesh for the density of states, spin-polarised): 58 s on 4 vCPUs (Intel Xeon)."]}}